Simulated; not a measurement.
{"formula": "Mg5CdS6", "space_group": "C2/m", "property": "point defect", "of": {"defect": "interstitial Mg"}, "method": {"name": "HSE06 supercell at one k-point, with the atoms held where r²SCAN left them after a search in PBEsol, and corrected for its size", "program": "VASP 6.6.1, with our DFT code for the band gap and the permittivities, and pydefect 0.10.1 for the correction", "known_error": "This sort of defect wasn't checked systematically, but donors' levels deeper than 0.1 eV were 0.3 eV from measured ones on average, and anion vacancies' 0.5 eV."}, "notes": ["Charges from +2 to 0 were calculated, in a supercell of 48 atoms whose images lie 9.8 Å apart. There, at one mean-value k-point, away from Γ, VASP relaxed seven defect structures with PBEsol, and then, with r²SCAN, the best at each charge that the defect held. A relaxation stops, often at its first step in the second functional, once it is predicted to gain under 4 meV more in the first or 8 meV in the second, and that gain is counted. One that runs out of steps may have up to 50 meV left. The size correction (after Kumagai and Oba) uses a static permittivity of 16.6 to 16.9 by axis.", "Only its likeliest places were calculated, so a lower one may have been missed. Only the nearest neighbours are listed, so longer bonds may be left out.", "The remaining notes are on the crystal's structure and ground state.", "The gap in r²SCAN is typically 20 to 30% too narrow, by our tests."], "caution": "Some of these results are doubtful; see the notes after them.", "structure": {"cell": {"a": 6.436, "b": 11.143, "c": 6.434, "beta": 109.52}, "sites": [["Mg", "2a", 0, 0, 0], ["Mg", "4g", 0, 0.3349, 0], ["Mg", "4h", 0, 0.1674, 0.5], ["Cd", "2d", 0, 0.5, 0.5], ["S", "4i", 0.244, 0, 0.7561], ["S", "8j", 0.2448, 0.1704, 0.2466]], "relaxed_in": "r²SCAN", "starting_structure": "a calculated one from the Alexandria database"}, "values": {"host_band_gap_eV": 3.06, "stable_charges": [2, 1, 0], "further_charges_may_be_stable": true, "transition_levels": [{"charges": "+2/+1", "above_valence_band_eV": 2.34, "below_conduction_band_eV": 0.73}, {"charges": "+1/0", "above_valence_band_eV": null, "below_conduction_band_eV": null}]}, "ground_state": {"method": "r²SCAN", "program": "our DFT code", "energy_above_hull_meV_per_atom": 26, "magnetic_order": "none"}, "notes_on_the_results": {"notes": ["VASP then ran HSE06 on four of the defect's structures and on the perfect cell, with the atoms held. Those are the states that were stable in r²SCAN or might become so, and the hybrid hasn't tested any other charge. The valence-band top is the perfect cell's highest level, moved by r²SCAN's step from its k-point to the true top, and the gap of 3.1 eV is HSE06's by our DFT code.", "A carrier that is widely spread in r²SCAN isn't shown to be localised in the hybrid. In so small a cell its exchange with itself and the size correction then make its level too deep, so that isn't settled.", "As the Fermi level rises through the gap, the defect's charge goes from +2 to +1, then 0. (+2/+1) lies 2.34 eV above the valence-band top and 0.73 eV below the conduction-band bottom. (+1/0) isn't settled, and came out 2.85 eV above the valence-band top and 0.21 eV below the conduction-band bottom. No negative state was found to be stable in the gap.", "Counting from the valence-band top, the study from r²SCAN's energies, in the same gap, has (+2/+1) at 2.00 eV; (+1/0) not settled. That study's energy at a charge of +1 isn't plain r²SCAN's, whose self-interaction tends to spread a carrier. The trapped electron's energy is taken from its orbital, as calculated in the same structure without that carrier. Not all of that study's levels are settled.", "At a charge of +2, it has 4 S at 2.30 to 2.34 Å, 1 Cd at 2.72 Å and 3 Mg at 2.77 Å. At a charge of +1, with one unpaired electron and 49% of the atoms' spin on one Cd, it has 4 S at 2.34 to 2.57 Å, 1 Cd at 2.55 Å and 3 Mg at 2.82 Å, and one Cd atom has moved 0.8 Å away from it. At a charge of 0, it has 4 S at 2.35 to 2.67 Å, 1 Cd at 2.44 Å and 3 Mg at 2.85 Å, and one Cd atom has moved 0.7 Å away from it.", "With self-interaction taken out, the study in r²SCAN traps an electron 1.06 eV from the conduction-band bottom, at a charge of +1. Methods can differ by half an eV or more on such a carrier, even on one structure.", "No run was made at a negative charge, since the search stops where PBEsol shows no level of the defect's own for more electrons, so such a state isn't ruled out.", "HSE06 often makes so wide a gap too narrow, by a few tenths of an eV or, in the widest, by over 2 eV, so levels may lie further from one edge or both than is given, and one just inside the true gap may be missed."]}, "run_times": {"this_property": ["Our DFT code, r²SCAN single point (12 atoms, 36 k-points): 10 s on 4 vCPUs (AMD EPYC).", "Our DFT code, HSE06 single point with band energies (12 atoms, 36 k-points, bands at 3 k-points): 44 s on 16 vCPUs (AMD EPYC).", "Our DFT code, r²SCAN single point with band energies (12 atoms, 100 k-points, bands at 4 k-points): 17 s on 4 vCPUs (AMD EPYC).", "Our DFT code, r²SCAN DFPT Γ-point phonons, permittivity and Born charges with their ground state (12 atoms, 80 k-points, further k-points of its own for the field's response): 46 s on 16 vCPUs (AMD EPYC).", "pydefect, finite-size charge corrections, 16 runs: 2 to 4 s each on 4 vCPUs (AMD EPYC), summing to 44 s.", "Its runs, timed or not, include those on the perfect crystal, and the semilocal search for the defect's structures."]}}